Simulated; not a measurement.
{"material": "perovskite SrTiO₃ with 4 Ba for Sr in 8 formula units, with its cations in a quasi-random order, as a (111) film at 0% biaxial strain", "wanted": "its permittivity, soft modes and gap, as a capacitor's dielectric", "series": ["perovskite SrTiO₃ with 4 Ba for Sr in 8 formula units, with its cations in a quasi-random order, as a (hkl) film at 0% biaxial strain: the film's plane changes", "perovskite SrTiO₃ with 4 Ba for Sr in 8 formula units, with its cations in a quasi-random order, as a (111) film under biaxial strain: the strain changes", "perovskite SrTiO₃ with n times 1 Ba for Sr, with its cations in a quasi-random order, as a (111) film at 0% biaxial strain: the share changes", "perovskite SrTiO₃ with 4 M for Sr in 8 formula units, with its cations in a quasi-random order, as a (111) film at 0% biaxial strain: M changes"], "method": "Plane-wave PAW DFT in VASP 6.6.1 (a patched build, r10), at 0 K and without spin, in a neutral periodic cell, Sr₄Ba₄Ti₈O₂₄. It has a cutoff of 600 eV, mostly the GW potentials, a correction for Pulay stress, and 8 k-points, moved a quarter of a step off Γ. Its cations' order is the one in that cell whose pair correlations are nearest to a random alloy's. The learned potential PET-MAD searched for distortions from 33 shaken starts, and PBEsol relaxed its lowest 3 minima and went on from the lowest. As the cell repeats, its added Ba atoms form an endless network of sites under 4 Å apart. Each functional relaxed the atoms and the lattice itself, and went on downhill wherever a vibration at Γ was unstable, alone or with a strain, whose stiffness was taken from the learned potential. So only distortions with this cell's period were tried. PBEsol then relaxed the cell again from the forms into which a field of 1 MV/cm, in any functional, had switched it while storing under a quarter of its work. The forms that the field gave in r²SCAN+rVV10 and the LDA were also relaxed in their own functional. None ended in another form of this phase that was clearly lower. The film is a bulk cell with no surfaces, which can stretch and shear out of its plane. Its strain is counted from the stress-free cell's lattice in the same functional, made cubic at its own volume, and is positive in tension. Force constants are by central differences: along all 117 directions in PBEsol, and along the soft and polar ones (17 in r²SCAN+rVV10 and 15 in the LDA) in the others, with PBEsol's between the rest. Optical permittivities and Born charges are by perturbation theory, which VASP doesn't have for meta-GGAs. So each permittivity that is labelled r²SCAN+rVV10 has that functional's structure and forces, but PBEsol's optical part and Born charges on that structure. For fields of 1 MV/cm, the atoms are relaxed at fixed strain under the field's forces on their zero-field Born charges, with the symmetry that the field leaves. Gaps are on a finer mesh through Γ. A hybrid's is for the r²SCAN+rVV10 structure, as PBEsol's gap there plus the hybrid's change from it on a coarse mesh. The dielectric-dependent hybrid is PBE0 with its share of exact exchange set to 1 over PBEsol's mean optical permittivity there.", "definitions": "Permittivities are relative and at fixed strain, for one domain with classical ions at 0 K, and have no part from moving walls, hopping defects or carriers. a, b and c are the conventional axes of the ideal perovskite structure, as this cell deforms them. Where it shears them, values along a, b and c are along the three perpendicular directions that lie nearest to them. A mean is a third of the trace. A numerical range is for every force constant being 0.1 eV/Å² stiffer or softer, and a permittivity is given as over a value where a direction that carries a dipole is too flat to resolve. The permittivity between two fields is the change in electric displacement over the change in field, each applied to the relaxed cell. An axis's soft mode is the lowest transverse vibration that gives at least a tenth of the ions' permittivity along it, or else the one that gives most. Where several give about a tenth, a slight change in the forces can change which that is. Even with no strain, a film's plane can split equal vibrations, and so their share. A negative frequency is an imaginary one. A polar distortion is one that allows a polarisation which the ions on their ideal sites wouldn't, and may be only a dopant's off-centring. Shifts are from the nearest ideal sites, less the anions' mean shift. Their polarisation has no part from the electrons, and includes that of the atoms that move around a dopant or vacancy, which isn't ferroelectricity. Space groups hold within 0.012 Å, and coordinations are Hoppe's effective ones. A cell's framework is the bonds of the cations on Ti's sites, up to 1.3 times each one's mean length. The cell counts as its phase while it keeps most of the ideal framework's bonds, gains few others, and keeps roughly its shape, so it may be tilted, distorted, or rebuilt around a dopant.", "known_errors": ["Against measurements, where the first method is judged by marks that were set beforehand. In these checks alone, a cell with any polar distortion counts as having a 1/ε of 0, since none of the measured crystals is ferroelectric.", "1/ε of titanates and KTaO₃ at room temperature, in r²SCAN+rVV10, PBEsol and the LDA: 5 values are off by a mean 46%, 61% and 32%, or with signs −43%, −61% and −12% (mark 20%). That misses. Scored again afterwards, with each polar cell's own permittivity: 5 values are off by a mean 36%, 42% and 32%, or with signs −33%, −41% and −12%.", "1/ε of rutile, titanates and BaZrO₃ under 50 K, in r²SCAN+rVV10, PBEsol and the LDA: 6 values are off by a mean 32%, 49% and 31%, or with signs −27%, −49% and −2.7% (mark 20%). That misses.", "1/ε between undoped oxides or their axes, in r²SCAN+rVV10, PBEsol and the LDA: 20 changes are off by 23%, 24% and 26% of their mean size (mark 50%); the sign is right in 20, 20 and 20 of 20 (mark 80%). That passes. Scored again afterwards, with each polar cell's own permittivity: 20 changes are off by 24%, 26% and 26% of their mean size; the sign is right in 20, 19 and 20 of 20.", "1/ε with doping or alloying, in rutile, perovskites and MgO, where Al in rutile has only a sign, in r²SCAN+rVV10, PBEsol and the LDA: 7 changes are off by 132%, 122% and 136% of their mean size (mark 50%); the sign is right in 8, 5 and 7 of 10 (mark 80%). That misses. Scored again afterwards, with each polar cell's own permittivity: 7 changes are off by 62%, 72% and 63% of their mean size; the sign is right in 8, 6 and 7 of 10.", "Whether a crystal, alloy or strained film is ferroelectric when cold, in r²SCAN+rVV10, PBEsol and the LDA: it's right in 17, 15 and 17 of 19 (mark 80%). That passes.", "Anatase's soft mode under strain, with no measurement on strained rutile, in r²SCAN+rVV10, PBEsol and the LDA: 3 changes are off by 113%, 121% and 62% of their mean size (mark 50%); the sign is right in 3, 3 and 3 of 3 (mark 100%). That misses.", "SrTiO₃'s permittivity between ±1 MV/cm at room temperature, from a fit that is probably extrapolated, and which of two directions in rutile a field lowers more, in r²SCAN+rVV10, PBEsol and the LDA: 1 value is off by 39%, 54% and 17%, or with signs 39%, 54% and 17% (mark 30%); the sign is right in 1, 1 and 1 of 1 (mark 100%). That misses.", "Undoped oxides' soft modes at room temperature, in r²SCAN+rVV10, PBEsol and the LDA: 11 values are off by a mean 17%, 27% and 15%, or with signs −14%, −27% and −9% (mark 15%). That misses.", "Lattice constants from rutile to RuO₂, IrO₂ and SnO₂, in r²SCAN+rVV10, PBEsol and the LDA: 6 changes are off by 10%, 17% and 16% of their mean size (mark 20%); the sign is right in 6, 6 and 6 of 6 (mark 100%). That passes.", "Undoped oxides' lattice constants at room temperature, in r²SCAN+rVV10, PBEsol and the LDA: 12 values are off by a mean 0.2%, 0.3% and 1.2%, or with signs −0.2%, −0.3% and −1.2% (mark 0.5%). That passes.", "Undoped oxides' optical permittivity, which for the first method is PBEsol's on its structure, in r²SCAN+rVV10, PBEsol and the LDA: 7 values are off by a mean 15%, 16% and 15%, or with signs 15%, 16% and 15% (mark 10%). That misses.", "Undoped oxides' gaps, mostly optical ones, in HSE06, the dielectric-dependent hybrid, r²SCAN+rVV10, PBEsol and the LDA: 18 values are off by a mean 8%, 6%, 29%, 42% and 40%, or with signs −2.6%, 3.0%, −29%, −42% and −40% (mark 10%); 11 changes are off by 38%, 20%, 38%, 48% and 43% of their mean size (mark 50%); the sign is right in 10, 11, 10, 9 and 10 of 11 (mark 80%). That passes.", "Undoped SrTiO₃ is slightly ferroelectric here in r²SCAN+rVV10 and PBEsol, but not in the LDA, so a change that undoes this can raise its permittivity. The real crystal isn't polar even when cold, because of its ions' quantum motion, which is left out here.", "A ferroelectric cell's permittivity is that of one frozen domain. So a dopant or strain that makes it more polar can lower it here, and yet raise it at room temperature, by bringing the Curie point nearer. No such permittivity has a check against measurements.", "A finer k-mesh moved a soft mode's force constant by up to 0.1 eV/Å² in rutile, anatase and SrTiO₃, which is about 3% of a permittivity of 100, and 30% of one of 1,000. Equivalent axes can differ by as much. Four cases were repeated whole on finer meshes, which moved their gaps by under 1%.", "In the first 63 repeats in Quantum ESPRESSO, with other potentials, PBEsol's 1/ε differed by a median 3%. Soft crystals differed more: KTaO₃'s permittivity was about 330 here and 2,500 there, and BaO's 109 and 75.", "A doped cell is one arrangement, and not an average over them. So the arrangement, and the cell's shape, can decide the sign of a change, and of a trend with the share.", "The learned potential slightly favours polar forms. Of the first 135 cells that were searched again from another seed, two ended lower, by 1 and 4 meV per formula unit. "], "doubts": ["Some of these results are doubtful; see the notes after them."], "static_permittivity_normal_to_the_film": {"r²SCAN+rVV10": 128, "PBEsol": 134, "LDA": 267}, "static_permittivity_along_a_b_c": {"r²SCAN+rVV10": [103, 103, 124], "PBEsol": [106, 106, 129], "LDA": [239, 239, 219]}, "mean_static_permittivity": {"r²SCAN+rVV10": 110, "PBEsol": 114, "LDA": 232}, "principal_static_permittivities": {"r²SCAN+rVV10": [60.1, 125, 144], "PBEsol": [63.3, 129, 149], "LDA": [133, 277, 286]}, "optical_permittivity_along_a_b_c": {"PBEsol on the r²SCAN+rVV10 structure": [6.09, 6.09, 6.13], "PBEsol": [6.08, 6.08, 6.13], "LDA": [6.34, 6.34, 6.32]}, "normal to the film": {"static_permittivity's_numerical_range": {"r²SCAN+rVV10": [122, 135], "PBEsol": [126, 142], "LDA": [242, 298]}, "permittivity_between_fields_of_±1_MV_per_cm": {"r²SCAN+rVV10": 393, "PBEsol": 403, "LDA": 331}, "polarisation_gained_in_each_field_uC_per_cm2": {"r²SCAN+rVV10": [45.19, 24.24], "PBEsol": [46.36, 24.92], "LDA": [35.26, 23.17]}, "energy_stored_in_each_field_J_per_cm3": {"r²SCAN+rVV10": [3.7, 3.48], "PBEsol": [4.06, 3.71], "LDA": [4.85, 4.68]}}, "soft_mode_along_a_b_c_per_cm": {"r²SCAN+rVV10": [140, 140, 101], "PBEsol": [136, 136, 91], "LDA": [82, 82, 82]}, "its_share_of_the_ions'_permittivity": {"r²SCAN+rVV10": [0.11, 0.11, 0.23], "PBEsol": [0.31, 0.31, 0.21], "LDA": [0.14, 0.14, 0.53]}, "the_cell's_lowest_and_highest_optical_vibration_per_cm": {"PBEsol": [90, 798]}, "gap_eV": {"r²SCAN+rVV10": 2.5, "PBEsol": 2.11, "LDA": 1.95, "HSE06": 3.61, "dielectric-dependent hybrid": 3.58}, "dielectric-dependent_hybrid's_share_of_exact_exchange": 0.164, "space_group": {"r²SCAN+rVV10": "Cc, with a polar distortion", "PBEsol": "Cc, with a polar distortion", "LDA": "Cc, with a polar distortion"}, "a_b_c_A": {"r²SCAN+rVV10": [3.952, 3.952, 3.946], "PBEsol": [3.942, 3.942, 3.937], "LDA": [3.901, 3.901, 3.901]}, "angles_deg": {"r²SCAN+rVV10": [90.0, 90.0, 90.0], "PBEsol": [90.0, 90.0, 90.0], "LDA": [90.0, 90.0, 90.0]}, "volume_per_formula_unit_A3": {"r²SCAN+rVV10": 61.61, "PBEsol": 61.18, "LDA": 59.36}, "mean_polar_shift_of_Ti_along_a_b_c_A": {"r²SCAN+rVV10": [-0.077, -0.077, 0.07], "PBEsol": [-0.078, -0.078, 0.071], "LDA": [-0.048, -0.048, 0.051]}, "polarisation_of_the_ions'_shifts_by_formal_charges_uC_per_cm2": {"r²SCAN+rVV10": 17.9, "PBEsol": 18.6, "LDA": 12.5}, "mean_angle_at_the_anions_that_join_octahedra_deg": {"r²SCAN+rVV10": 174.1, "PBEsol": 173.9, "LDA": 175.9}, "as_a_film": {"normal_along_a_b_c": [0.58, 0.58, 0.58], "mean_stress_in_the_plane_GPa": {"r²SCAN+rVV10": -0.1, "PBEsol": -0.1, "LDA": 0.0}, "energy_over_the_stress-free_cell_meV_per_formula_unit": {"r²SCAN+rVV10": 0.0, "PBEsol": -0.1, "LDA": -0.3}}, "what_explains_them_in_r²SCAN+rVV10": {"by_element": {"Sr": {"mean_bond_A": 2.764, "shortest_bond_A": 2.676, "coordination": 11.8, "largest_shift_A": 0.1, "mean_PBEsol_born_charge_along_a_b_c_e": [2.59, 2.59, 2.58]}, "Ba": {"mean_bond_A": 2.814, "shortest_bond_A": 2.742, "coordination": 11.9, "largest_shift_A": 0.07, "mean_PBEsol_born_charge_along_a_b_c_e": [2.77, 2.77, 2.77]}, "Ti": {"mean_bond_A": 1.955, "shortest_bond_A": 1.877, "coordination": 5.6, "largest_shift_A": 0.15, "mean_PBEsol_born_charge_along_a_b_c_e": [6.65, 6.65, 6.73]}, "O": {"largest_shift_A": 0.06, "mean_PBEsol_born_charge_along_a_b_c_e": [-3.11, -3.11, -3.13]}}, "framework's_bonds": {"ideal": 48, "lost": 0, "new": 0}, "valence_edge": {"over_the_mean_potential_at_the_oxygen_cores_eV": 122.14, "elements'_shares": {"O": 0.99}}, "conduction_edge": {"over_the_mean_potential_at_the_oxygen_cores_eV": 124.64, "elements'_shares": {"Ti": 0.91, "O": 0.06}}}, "changes": {"from": "perovskite SrTiO₃ with 4 Ba for Sr in 8 formula units, with its cations in a quasi-random order, stress-free", "1000 over the mean static permittivity": {"r²SCAN+rVV10": 0.0, "PBEsol": 0.2, "LDA": 1.0, "methods_agree_on_the_sign": "too close to tell"}, "the gap, in eV": {"r²SCAN+rVV10": 0.01, "PBEsol": 0.01, "LDA": 0.03, "HSE06": 0.01, "dielectric-dependent hybrid": 0.02, "methods_agree_on_the_sign": "too close to tell"}}, "r²SCAN+rVV10_structure": {"cell_A": [[7.903, 0.003, -0.009], [0.003, 7.903, -0.009], [0.003, 0.003, 7.892]], "fractional_positions": {"Sr": "0.9963 0.9960 0.0038; 0.9960 0.9963 0.5038; 0.9960 0.4951 0.5042; 0.4951 0.9960 0.0042", "Ba": "0.9981 0.4980 0.0017; 0.4980 0.9981 0.5017; 0.4977 0.4979 0.0019; 0.4979 0.4977 0.5019", "Ti": "0.2408 0.2412 0.2556; 0.2412 0.2408 0.7556; 0.2405 0.7461 0.2563; 0.2407 0.7463 0.7555; 0.7463 0.2407 0.2555; 0.7461 0.2405 0.7563; 0.7463 0.7457 0.2563; 0.7457 0.7463 0.7563", "O": "0.2503 0.2468 0.9962; 0.0035 0.2481 0.2490; 0.2501 0.0035 0.2447; 0.2468 0.2503 0.4962; 0.0035 0.2501 0.7447; 0.2481 0.0035 0.7490; 0.2507 0.7586 0.9962; 0.0034 0.7586 0.2476; 0.2477 0.5049 0.2504; 0.2462 0.7553 0.4963; 0.0035 0.7567 0.7462; 0.2479 0.5050 0.7457; 0.7553 0.2462 0.9963; 0.5050 0.2479 0.2457; 0.7567 0.0035 0.2462; 0.7586 0.2507 0.4962; 0.5049 0.2477 0.7504; 0.7586 0.0034 0.7476; 0.7548 0.7590 0.9962; 0.5050 0.7562 0.2455; 0.7565 0.5049 0.2508; 0.7590 0.7548 0.4962; 0.5049 0.7565 0.7508; 0.7562 0.5050 0.7455"}}, "notes_on_the_results": {"doubts": ["The dopants have one of several orientations to the film, the same at every strain. In the stress-free cell, PBEsol's permittivity is 66.7 normal to this plane, and 66.7 to 134 over the planes that are equivalent without dopants or distortions.", "In r²SCAN+rVV10, PBEsol and the LDA a field of 1 MV/cm seems to switch the cell to another polarisation or form, so the permittivity between the fields includes that jump, and may not be reversible.", "In r²SCAN+rVV10, PBEsol and the LDA the cell is polar, so its permittivity may be a frozen ferroelectric's, and far from that at room temperature."]}, "run_times": ["a search with the learned potential PET-MAD, 2 runs (40 atoms): 128 to 214 s each on 16 vCPUs (AMD EPYC, Intel Xeon).", "PBEsol relaxation in VASP, 13 runs (40 atoms): 302 to 1,125 s each on 32 vCPUs (AMD EPYC, Intel Xeon).", "PBEsol forces on displaced atoms in VASP, 14 runs (40 atoms): 1,199 to 3,029 s each on 32 vCPUs (AMD EPYC, Intel Xeon).", "r²SCAN+rVV10 relaxation in VASP, 9 runs (40 atoms): 890 to 4,165 s each on 32 vCPUs (AMD EPYC, Intel Xeon).", "PBEsol permittivity and Born charges by perturbation theory in VASP, 3 runs (40 atoms): 2,245 to 9,517 s each on 32 vCPUs (AMD EPYC, Intel Xeon).", "r²SCAN+rVV10 forces on displaced atoms in VASP, 11 runs (40 atoms): 866 to 2,103 s each on 32 vCPUs (AMD EPYC, Intel Xeon).", "r²SCAN+rVV10 relaxation under constant forces in VASP, 8 runs (40 atoms): 754 to 2,455 s each on 32 vCPUs (AMD EPYC, Intel Xeon).", "PBEsol relaxation under constant forces in VASP, 2 runs (40 atoms): 1,018 to 1,195 s each on 32 vCPUs (AMD EPYC, Intel Xeon).", "LDA relaxation in VASP, 5 runs (40 atoms): 437 to 1,263 s each on 32 vCPUs (AMD EPYC, Intel Xeon).", "LDA forces on displaced atoms in VASP, 2 runs (40 atoms): 1,314 to 1,559 s each on 32 vCPUs (AMD EPYC, Intel Xeon).", "LDA permittivity and Born charges by perturbation theory in VASP (40 atoms): 1,971 s on 32 vCPUs (AMD EPYC).", "LDA relaxation under constant forces in VASP, 2 runs (40 atoms): 788 to 830 s each on 32 vCPUs (AMD EPYC, Intel Xeon).", "r²SCAN+rVV10 levels on a fine mesh in VASP (40 atoms): 1,005 s on 32 vCPUs (AMD EPYC).", "PBEsol levels on a fine mesh in VASP, 3 runs (40 atoms): 544 to 799 s each on 32 vCPUs (AMD EPYC, Intel Xeon).", "LDA levels on a fine mesh in VASP (40 atoms): 697 s on 32 vCPUs (AMD EPYC).", "HSE06 single point in VASP, 2 runs (40 atoms): 1,004 to 1,216 s each on 32 vCPUs (AMD EPYC, Intel Xeon).", "dielectric-dependent hybrid single point in VASP (40 atoms): 723 s on 32 vCPUs (AMD EPYC)."]}